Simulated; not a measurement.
{"formula": "CuGeAsS", "space_group": "R3m", "property": "Seebeck coefficient against doping and temperature", "of": {"carriers": "electrons"}, "method": {"name": "Boltzmann equation at a constant relaxation time, on HSE06's bands with spin–orbit coupling, as our own script fitted them to its levels and r²SCAN's", "program": "The DFT code and BoltzTraP2 26.3.1", "known_error": "In our tests on five undoped semimetals at 300 K, it had the wrong sign in two, and missed the measured coefficients by 8 to 79 μV/K, while it gave another, Fe₂VAl, a false gap of about 1 eV. In later tests with the DFT code on ScAs and WSi₂, whose bands overlap by over 1 eV, it had the right signs, and missed their small coefficients by up to 7 μV/K. In our tests on 16 doped crystals with gaps under 1 eV in r²SCAN, it missed 66 measured coefficients by 20 μV/K in the median, and nine in ten by under 70."}, "notes": ["BoltzTraP2 interpolated the bands from 325 k-points that symmetry leaves distinct, and misses further points near the edges by about 2 meV.", "The undoped values hang on the gap, and the coefficient above all on the assumption that electrons and holes have the same relaxation time. At 300 K they hold only for a perfect crystal, since a real one's defects can outnumber so few carriers.", "Each mass is that of one parabolic band with as many electrons and the same conductivity or Seebeck coefficient. Those are of the electrons alone, and count the undoped crystal's own among them.", "The values without an axis are for grains of all orientations side by side.", "While one sign of carrier conducts, the coefficient depends on how the relaxation time changes with energy, and not on its length. The second set of values has scattering in proportion to the density of states, which in doped crystals missed measurements by more, nearly always falling short, and sometimes had the wrong sign.", "Doping only moves the Fermi level in the static crystal's bands, which is crude at 10²¹ per cm³. Phonon drag and polarons are left out, and whether the crystal can be so doped or so heated isn't calculated.", "The remaining notes are on the crystal's structure and ground state.", "r²SCAN puts Cu's and Ag's filled d levels too high, so such a compound's gap is typically 0.6 to 1.1 eV too narrow, and can close."], "caution": "Some of these results are doubtful; see the notes after them.", "values": {"net_doping_per_cm3": [1e+18, 1e+19, 1e+20, 1e+21], "seebeck_coefficient_microvolt_per_K": {"300 K": [-218, -115, -85, null], "600 K": [-356, -249, -147, null], "900 K": [-215, -305, -196, null]}, "seebeck_coefficient_with_scattering_by_density_of_states_microvolt_per_K": {"300 K": [-174, 5, -15, null], "600 K": [-253, -82, -1, null], "900 K": [-216, -150, -30, null]}, "seebeck_coefficient_by_axis_microvolt_per_K": {"a": {"300 K": [-216, -111, -84, null], "600 K": [-348, -243, -146, null], "900 K": [-197, -300, -197, null]}, "c": {"300 K": [-229, -135, -87, null], "600 K": [-392, -269, -148, null], "900 K": [-288, -326, -192, null]}}, "conductivity_over_relaxation_time_1e18_per_ohm_m_s": {"300 K": [0.29, 2.2, 14, null], "600 K": [0.23, 1.8, 13, null], "900 K": [0.78, 1.7, 12, null]}, "conductivity_over_relaxation_time_by_axis_1e18_per_ohm_m_s": {"a": {"300 K": [0.36, 2.7, 16, null], "600 K": [0.28, 2.1, 15, null], "900 K": [0.94, 2.0, 14, null]}, "c": {"300 K": [0.14, 1.3, 9.7, null], "600 K": [0.14, 1.1, 9.0, null], "900 K": [0.46, 1.1, 8.3, null]}}, "undoped_seebeck_coefficient_microvolt_per_K": {"300 K": -411, "600 K": -229, "900 K": -180}, "undoped_seebeck_coefficient_with_scattering_by_density_of_states_microvolt_per_K": {"300 K": -680, "600 K": -332, "900 K": -222}, "undoped_seebeck_coefficient_by_axis_microvolt_per_K": {"a": {"300 K": -399, "600 K": -210, "900 K": -160}, "c": {"300 K": -471, "600 K": -315, "900 K": -264}}, "undoped_conductivity_over_relaxation_time_1e18_per_ohm_m_s": {"300 K": 0.00081, "600 K": 0.1, "900 K": 0.73}, "undoped_conductivity_over_relaxation_time_by_axis_1e18_per_ohm_m_s": {"a": {"300 K": 0.001, "600 K": 0.13, "900 K": 0.88}, "c": {"300 K": 0.00039, "600 K": 0.055, "900 K": 0.42}}, "undoped_carriers_of_each_sign_per_cm3": {"300 K": 2300000000000000.0, "600 K": 3.9e+17, "900 K": 3.6e+18}, "fermi_level_above_the_conduction_band_bottom_eV": {"300 K": [0.01, 0.12, 0.24, null], "600 K": [-0.07, 0.05, 0.22, null], "900 K": [-0.1, -0.02, 0.18, null]}, "conductivity_mass_in_electron_masses": {"300 K": [0.098, 0.13, 0.21, null], "600 K": [0.14, 0.16, 0.22, null], "900 K": [0.19, 0.2, 0.23, null]}, "seebeck_mass_in_electron_masses": {"300 K": [0.11, 0.2, 0.64, null], "600 K": [0.25, 0.34, 0.64, null], "900 K": [0.47, 0.5, 0.67, null]}, "highest_power_factor_over_relaxation_time_1e10_W_per_m_K2_s": {"300 K": 9.8, "600 K": 30, "900 K": 59}, "doping_at_that_power_factor_per_cm3": {"300 K": 1e+20, "600 K": 2e+20, "900 K": 4e+20}, "seebeck_coefficient_at_that_power_factor_microvolt_per_K": {"300 K": -85, "600 K": -108, "900 K": -113}, "with_a_coefficient_of_at_least_100_microvolt_per_K": {"highest_power_factor_over_relaxation_time_1e10_W_per_m_K2_s": {"300 K": 9.3}, "doping_at_that_power_factor_per_cm3": {"300 K": 6e+19}, "seebeck_coefficient_at_that_power_factor_microvolt_per_K": {"300 K": -100}}, "gap_of_these_bands_eV": 0.4}, "structure": {"cell": {"a": 3.843, "c": 18.811}, "sites": [["Cu", "3a", 0, 0, 0], ["Ge", "3a", 0, 0, 0.4823], ["As", "3a", 0, 0, 0.8728], ["S", "3a", 0, 0, 0.3642]], "relaxed_in": "r²SCAN", "starting_structure": "a calculated one from the Alexandria database"}, "ground_state": {"method": "r²SCAN", "program": "dft", "energy_above_hull_meV_per_atom": 0, "magnetic_order": "none"}, "notes_on_the_results": {"notes": ["The bands are r²SCAN's, corrected by a fit to HSE06's own levels at 74 k-points. Near the edges the fit misses a point that is left out of it by about 9 meV, on average.", "The bands have a gap of 0.40 eV, against an overlap of 0.03 eV in r²SCAN with spin–orbit coupling.", "Within 0.3 eV of their bottom, the conduction bands have minima at Γ (one valley) and at the zone-boundary point k = (0, 0.5, 1) (3 valleys, 0.16 eV higher). Here k is in the reciprocal axes of the conventional cell. Valleys with a barrier of under 15 meV between them count as one.", "If the real crystal has a gap, even HSE06 may leave it too narrow or closed, since the structure was relaxed without one, which can move the bonds that set it.", "The undoped crystal's own electrons and holes change the coefficient by 10 μV/K or more up to 10¹⁸ per cm³ at 600 K and up to 10¹⁹ at 900 K, and the second set's often at heavier doping and lower temperature too. Those values hang on the gap, and on giving electrons and holes the same relaxation time.", "A null Seebeck coefficient at one doping is where the Fermi level would lie over 0.5 eV beyond the gap, which wasn't calculated.", "The highest power factor is sought among the dopings of 10¹⁷ to 10²¹ per cm³ that give the coefficient the carriers' own sign, and leave the Fermi level within 0.5 eV of the gap. At 300 K its coefficient is under 100 μV/K in size, so the carriers' own conduction of heat would leave a poor thermoelectric."]}, "run_times": {"this_property": ["r²SCAN+SOC single point with band energies, 7 runs (4 atoms, 864 k-points): from 10 s (bands at 4 k-points) to 22 s (bands at 171 k-points) on 16 vCPUs (AMD EPYC), summing to 1.8 min.", "Gaussian-process model of a hybrid's correction to the bands, 4 runs: 1 to 2 s each on 4 vCPUs (Intel Xeon), summing to 7 s.", "HSE06+SOC single point with band energies, 3 runs (4 atoms, 108 k-points, light settings): from 69 s to 74 s (both of those: bands at 18 k-points) on 16 vCPUs (AMD EPYC), summing to 3.5 min.", "BoltzTraP2, band interpolation and Boltzmann transport (4 atoms, 8 bands, 325 irreducible k-points): 22 s on 4 vCPUs (Intel Xeon).", "BoltzTraP2, band interpolation and search for valleys (4 atoms, 8 bands, 325 irreducible k-points): 22 s on 4 vCPUs (Intel Xeon).", "Together these used 90 vCPU-minutes."]}}